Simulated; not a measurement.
{"formula": "KZnRhF6", "space_group": "Imma", "property": "refractive index and optical absorption", "method": {"name": "r²SCAN by independent particles, moved to HSE06's gap, without excitons, local fields, phonons or spin–orbit coupling", "program": "dft"}, "notes": ["If this gap lies between the filled and the empty d levels of Rh, excitations within that shell can absorb light far below it.", "The onsets share the error of HSE06's gap. In our tests on 13 compounds of Ru, Rh or Os without moments, to which it gave under 2.3 eV, HSE06's gap was always wider than the measured one, by 0.35 eV on average.", "The remaining notes are on the crystal's structure and ground state.", "In our tests on compounds of Rh, Ir, Pd, Pt or Au with oxygen or a halogen, the gap in r²SCAN was typically 30 to 50% narrower than HSE06's, which may itself be too wide."], "caution": "Some of these results are doubtful; see the notes after them.", "values": {"refractive_index_at_long_wavelengths": 1.56, "electronic_permittivity": 2.44, "refractive_index_at_589_nm": 1.59, "refractive_index_at_589_nm_by_polarisation": {"along a": 1.58, "along b": 1.63, "along c": 1.56}, "birefringence_at_long_wavelengths": 0.052, "birefringence_at_589_nm": 0.072, "abbe_number": 30, "onset_of_direct_absorption_at_1_per_μm_eV": 3.96, "onset_above_band_gap_eV": 0.27, "onset_of_direct_absorption_at_10_per_μm_eV": 4.32, "direct_absorption_at_589_nm_per_μm": 0, "efficiency_of_an_ideal_solar_cell_0.5_μm_thick_by_direct_absorption_percent": 0.0}, "structure": {"cell": {"a": 7.199, "b": 7.243, "c": 10.56}, "sites": [["K", "4e", 0, 0.25, 0.5772], ["Zn", "4c", 0.25, 0.25, 0.25], ["Rh", "4a", 0, 0, 0], ["F", "4e", 0, 0.25, 0.3184], ["F", "4e", 0, 0.25, 0.9231], ["F", "16j", 0.2064, 0.0469, 0.119]], "relaxed_in": "r²SCAN", "starting_structure": "a calculated one from the Alexandria database"}, "ground_state": {"method": "r²SCAN", "program": "dft", "energy_above_hull_meV_per_atom": 16, "magnetic_order": "none"}, "notes_on_the_results": {"notes": ["The shift to HSE06's gap, of 1.86 eV, is probably set by d or f levels. It would then be false for the other transitions, and this spectrum far from the real one.", "Every transition is moved up by 1.86 eV, which makes the least direct gap 3.69 eV, as in HSE06. That is also its band gap.", "The transition across r²SCAN's least direct gap, at Γ, is forbidden or nearly so: its Kane energy 2|p|²/m is under 0.01 eV. No transition at that point up to 3.0 eV higher has a mean Kane energy of 1 eV.", "Some polarisation reaches 1 per μm at 3.95 eV, and at 4.68 eV all of them do, a spread of 0.73 eV. By axis, it is first reached at 4.54 eV along a, 3.95 eV along b and 4.68 eV along c.", "Up to 11 eV, the mean ε₂, smoothed by 0.1 eV, has 5 peaks, of which the lowest in energy and the most prominent are 1.2 at 4.4 eV, 1.2 at 7.0 eV, 2.9 at 8.2 eV and 1.9 at 9.6 eV.", "The shift exceeds the gap that it corrects, so the strength of the absorption near the edge is uncertain."], "on_the_method": {"known_error": "In our test on pyrite, in which so large a shift was set by d levels, this method put the edge of absorption over 1 eV too high."}}, "run_times": {"this_property": ["HSE06 single point with band energies (18 atoms, 48 k-points, bands at 4 k-points): 48 s on 16 vCPUs (Intel Xeon).", "r²SCAN single point with independent-particle optics (18 atoms, 72 k-points, 36-point k-mesh for the optics, 148 bands, k·p interpolation between the k-points): 66 s on 4 vCPUs (Intel Xeon).", "r²SCAN single point with independent-particle optics (18 atoms, 72 k-points, 1 k-point for the optics, 37 empty bands): 29 s on 4 vCPUs (Intel Xeon).", "Together these used 19 vCPU-minutes."]}}